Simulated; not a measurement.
{"formula": "Ge3Cl5F", "space_group": "Cm", "property": "Bader charges", "method": {"name": "r²SCAN+rVV10, with Bader's analysis of the density", "program": "our DFT code", "known_error": "In our tests on over 100 crystals, our DFT code's and VASP's mean charges of an element differed by 0.01 e in the median, and by about 0.3 e at most, in perchlorates, where our DFT code's match a calculation with all the electrons."}, "notes": ["Sites are numbered by element in the order of the structure's list, and are given only where an element's atoms differ by 0.05 e or more.", "A Bader charge is not an oxidation state: in a salt it's usually smaller, and in an alloy it also counts how the atoms share the space.", "Our own script averages the atoms' charges, and gives any maximum of the density on a bond between two like atoms of a non-metal or metalloid to those atoms.", "The remaining notes are on the crystal's structure and ground state.", "The gap of a halide in r²SCAN+rVV10 is typically 25 to 35% too narrow, by our tests."], "caution": "The crystal's structure or ground state is in some doubt; see the notes after the results.", "values": {"mean_charges_e": {"Ge": 1.24, "Cl": -0.59, "F": -0.75}, "charges_of_unlike_sites_e": {"Ge1": 1.14, "Ge2": 1.19, "Ge3": 1.19, "Ge4": 1.34, "Ge5": 1.28, "Ge6": 1.3, "Cl1": -0.56, "Cl2": -0.59, "Cl3": -0.61, "Cl4": -0.62, "Cl5": -0.59, "Cl6": -0.59, "Cl7": -0.6}, "mean_basin_volumes_Å3": {"Ge": 19.9, "Cl": 30.9, "F": 16.3}}, "structure": {"cell": {"a": 11.068, "b": 8.655, "c": 9.799, "beta": 96.52}, "sites": [["Ge", "2a", 0, 0, 0], ["Ge", "2a", 0.0723, 0, 0.6328], ["Ge", "2a", 0.3696, 0, 0.3024], ["Ge", "2a", 0.471, 0, 0.8474], ["Ge", "2a", 0.7075, 0, 0.5862], ["Ge", "2a", 0.7704, 0, 0.2167], ["Cl", "2a", 0.1741, 0, 0.8749], ["Cl", "2a", 0.2584, 0, 0.5596], ["Cl", "2a", 0.4913, 0, 0.101], ["Cl", "2a", 0.9529, 0, 0.3521], ["Cl", "4b", 0.0575, 0.3104, 0.5805], ["Cl", "4b", 0.234, 0.192, 0.2154], ["Cl", "4b", 0.4017, 0.3085, 0.8627], ["F", "2a", 0.6335, 0, 0.8586], ["F", "2a", 0.6837, 0, 0.376]], "relaxed_in": "r²SCAN+rVV10", "starting_structure": "a calculated one from the Alexandria database"}, "ground_state": {"method": "r²SCAN+rVV10", "program": "our DFT code", "energy_above_hull_meV_per_atom": 71, "magnetic_order": "none"}, "notes_on_the_results": {"notes": ["The remaining notes are on the crystal's structure and ground state.", "The crystal's relaxation moved far from the starting structure."]}, "run_times": {"this_property": ["Our DFT code, r²SCAN+rVV10 single point with Bader charges (18 atoms, 100 k-points): 35 s on 16 vCPUs (Intel Xeon)."]}}